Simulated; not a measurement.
{"formula": "Ni2RhPt", "space_group": "I4/mmm", "property": "Bader charges", "method": {"name": "r²SCAN, with Bader's analysis of the density", "program": "our DFT code", "known_error": "In our tests on over 100 crystals, our DFT code's and VASP's mean charges of an element differed by 0.01 e in the median, and by about 0.3 e at most, in perchlorates, where our DFT code's match a calculation with all the electrons."}, "notes": ["A Bader charge is not an oxidation state: in a salt it's usually smaller, and in an alloy it also counts how the atoms share the space.", "Our own script averages the atoms' charges, and gives any maximum of the density on a bond between two like atoms of a non-metal or metalloid to those atoms.", "Electrons between the atoms, as in an electride, count as an atom's unless the density has a maximum there.", "The values leave out spin–orbit coupling.", "The remaining notes are on the crystal's structure and ground state.", "The magnetic orders were compared without spin–orbit coupling, which is strong on Rh, and can change which is lowest.", "r²SCAN can give a metal moments that are too large, or that the real one lacks, and can choose the wrong order."], "values": {"mean_charges_e": {"Ni": 0.32, "Rh": -0.09, "Pt": -0.56}, "mean_basin_volumes_Å3": {"Ni": 10.1, "Rh": 14.2, "Pt": 16.6}}, "structure": {"cell": {"a": 3.773, "c": 7.177}, "sites": [["Ni", "4d", 0, 0.5, 0.25], ["Rh", "2a", 0, 0, 0], ["Pt", "2b", 0, 0, 0.5]], "relaxed_in": "r²SCAN", "starting_structure": "a calculated one from the Alexandria database"}, "ground_state": {"method": "r²SCAN", "program": "our DFT code", "energy_above_hull_meV_per_atom": 23, "magnetic_order": "ferromagnetic"}, "run_times": {"this_property": ["Our DFT code, r²SCAN single point with Bader charges (4 atoms, 4,500 k-points, spin-polarised): 94 s on 4 vCPUs (AMD EPYC)."]}}